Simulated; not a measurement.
{"formula": "Sn2Se3", "space_group": "Pnma", "property": "orbital make-up of the electronic states", "method": {"name": "r²SCAN+rVV10, with Löwdin's projections of the states", "program": "our DFT code", "known_error": "In our tests on 61 crystals, our DFT code and VASP agreed within 0.05 eV on a centre and 1 point on a share nine times in ten, but another choice of orbitals often changes a share by 10 to 60% of itself, and typically moves a centre by 0.1 eV, or by 0.3 for an early metal's d and 0.7 for a metal's p."}, "notes": ["Our DFT code projects the states on free atoms' orbitals, made orthogonal by Löwdin's method, and our own script averages over energy, so counts and shares are approximate.", "A shell's centre is the mean energy of the middle 80% of its filled states, over all its element's atoms, and its marks are the means around their 10% and 90% points. Its count includes its share of the bonds, so a formally empty shell has one too.", "Energies are from the valence-band top, and states are counted down to −17 eV. A shell may have gaps between its marks, so its centre is a mean and needn't be a level. Weight in a distant band can pull a mark far out, and the centre too.", "The shares of the highest filled and the lowest empty state are means over any states that are degenerate with them. Those within 0.3 eV can differ, since a flatter band nearby can outweigh that state.", "The rest of the states lies in shells that aren't named, such as most elements' outer s, or in no orbital, as between the atoms.", "These states are calculated without spin–orbit coupling, which would split Se 4p and Sn 5p."], "caution": "The crystal's structure or ground state is in some doubt; see the notes after the results.", "structure": {"cell": {"a": 13.874, "b": 3.88, "c": 10.374}, "sites": [["Sn", "4c", 0.041, 0.25, 0.1549], ["Sn", "4c", 0.3463, 0.25, 0.9415], ["Se", "4c", 0.026, 0.25, 0.6835], ["Se", "4c", 0.2111, 0.25, 0.2705], ["Se", "4c", 0.3842, 0.25, 0.4943]], "relaxed_in": "r²SCAN+rVV10", "starting_structure": "a calculated one from the Alexandria database"}, "values": {"filled_shells": {"Sn 5s": {"electrons_per_atom": 1.6, "centre_eV": -6.41, "lower_mark_eV": -10.9, "upper_mark_eV": -1.3}, "Sn 5p": {"electrons_per_atom": 1.9, "centre_eV": null, "lower_mark_eV": null, "upper_mark_eV": -1.2}, "Se 4p": {"electrons_per_atom": 4.4, "centre_eV": -2.55, "lower_mark_eV": -5.9, "upper_mark_eV": -0.8}}, "shares_within_0.3_eV_of_the_valence_band_top_percent": {"Se 4p": 63, "Sn 5s": 20, "Sn 5p": 15, "the rest": 3}, "shares_within_0.3_eV_of_the_conduction_band_bottom_percent": {"Se 4p": 55, "Sn 5s": 29, "Sn 5p": 11, "the rest": 5}, "shares_of_the_highest_filled_state_percent": {"Se 4p": 61, "Sn 5s": 22, "Sn 5p": 14, "the rest": 3}, "shares_of_the_lowest_empty_state_percent": {"Se 4p": 51, "Sn 5s": 28, "Sn 5p": 16, "the rest": 5}}, "ground_state": {"method": "r²SCAN+rVV10", "program": "our DFT code", "energy_above_hull_meV_per_atom": 32, "magnetic_order": "none"}, "notes_on_the_results": {"notes": ["Part of Sn 5p lies far down, among the s bands, which pull its lower mark down to −13.2 eV, and can pull its centre too, which comes out at −4.52 eV, so neither is given as a value.", "The remaining notes are on the crystal's structure and ground state.", "Another structure of this formula, one built by analogy with a form of Sn₂S₃, in space group Pnma too but with its atoms arranged differently, lies 26 meV per atom below the crystal.", "At its size, the gap in r²SCAN+rVV10 is typically 20 to 40% too narrow, by our tests, and can be under half the real one."]}, "run_times": {"this_property": ["Our DFT code, r²SCAN+rVV10 single point with density of states (20 atoms, 72 k-points, 336-point k-mesh for the density of states): 74 s on 16 vCPUs (AMD EPYC)."]}}